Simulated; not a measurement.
{"formula": "Cs2GeSe4", "space_group": "C2/m", "property": "lattice thermal conductivity", "of": {"temperature_K": 300}, "method": {"name": "the phonons' Boltzmann equation with three-phonon, four-phonon and isotope scattering, and wave-like tunnelling between branches, on forces from r²SCAN+rVV10", "program": "The DFT code, phono3py 4.13 and FourPhonon 1.3, with our own scripts for the force constants", "known_error": "In our test of r²SCAN near 300 K on 44 crystals that are bonded in three dimensions, it lay typically 13% above single crystals' measured values and 50% above polycrystals', and one in ten was off by a factor of 2."}, "notes": ["The crystal is taken as perfectly ordered, and any mixing of its elements on one kind of site, as in a solid solution, would usually lower the conductivity, and greatly if their masses differ widely.", "The conductivity is a mean over directions, for the perfect lattice as it is at 0 K, whether or not that survives to this temperature.", "The force constants were fitted to the forces in 100 randomly displaced supercells, with Born charges found by perturbation theory with r²SCAN.", "The strongest bonds set the cubic forces' share, which says little of a loosely held atom.", "The carriers' medians are weighted by the heat that each mode carries, and that of the free path needn't be the product of the other two. These medians follow whichever modes still carry the heat, so more scattering can raise them.", "Branches are counted from the lowest at each wavevector.", "The phonons' mesh has 630 wavevectors, and a listed mode's share of the heat is that of all its equivalent wavevectors together. The modes nearest Γ also stand for the longer waves that the mesh misses, so their shares, and those of the lowest frequencies, depend on the mesh.", "Tunnelling between branches is in the conductivity, and is left out of the shares of the heat and of the medians.", "An element's sites are numbered in the order in which the structure lists them.", "Wavevectors q are in the reciprocal axes of the conventional cell.", "The remaining notes are on the crystal's structure and ground state.", "The gap in r²SCAN+rVV10 is typically 20 to 30% too narrow, by our tests."], "caution": "The crystal's structure or ground state is in some doubt; see the notes after the results.", "values": {"conductivity_W_per_m_K": 0.49, "conductivity_by_axis_W_per_m_K": {"a": 0.45, "b": 0.57, "c": 0.42}, "principal_conductivities_W_per_m_K": [0.42, 0.47, 0.57], "isotopically_pure_conductivity_W_per_m_K": 0.49, "conductivity_in_100_nm_grains_W_per_m_K": 0.42, "conductivity_by_axis_within_one_100_nm_grain_W_per_m_K": {"a": 0.39, "b": 0.5, "c": 0.36}, "frequency_below_which_heat_is_carried_in_100_nm_grains_cm-1": {"50%": 25, "90%": 56}, "percent_of_heat_by_the_lowest_three_branches_in_100_nm_grains": 72, "lattice_thermal_diffusivity_mm2_per_s": 0.44, "isochoric_heat_capacity_MJ_per_m3_K": 1.12, "heat_carriers": {"median_free_path_nm": 11, "median_speed_km_per_s": 1.3, "median_lifetime_ps": 6.7, "percent_of_heat_capacity_that_carries_half_the_heat": 1.1}, "frequency_below_which_heat_is_carried_cm-1": {"50%": 21, "90%": 50}, "percent_of_heat_by_frequency_cm-1": {"0 to 10": 14, "10 to 20": 33, "20 to 30": 24, "30 to 40": 13, "40 to 50": 7, "50 to 60": 3, "60 to 70": 3, "over 70": 5}, "percent_of_heat_by_branch": {"1": 29, "2": 25, "3": 22, "4": 5, "5": 3, "6": 2, "7 to 42": 13}, "modes_that_carry_the_most_heat": [{"branch": 3, "at": "q = (1/5, 1/9, −1/7)", "equivalent_wavevectors": 4, "frequency_cm-1": 17, "speed_km_per_s": 2.2, "lifetime_ps": 22, "percent_of_heat": 2.2}, {"branch": 3, "at": "q = (1/5, 0, −1/7)", "equivalent_wavevectors": 2, "frequency_cm-1": 14, "speed_km_per_s": 2.5, "lifetime_ps": 28, "percent_of_heat": 2.1}, {"branch": 2, "at": "q = (0, 1/9, 0)", "equivalent_wavevectors": 2, "frequency_cm-1": 6, "speed_km_per_s": 1.2, "lifetime_ps": 99, "percent_of_heat": 1.7}, {"branch": 3, "at": "q = (0, 1/9, 1/7)", "equivalent_wavevectors": 4, "frequency_cm-1": 17, "speed_km_per_s": 2.2, "lifetime_ps": 16, "percent_of_heat": 1.7}, {"branch": 3, "at": "q = (0, 1/9, 0)", "equivalent_wavevectors": 2, "frequency_cm-1": 13, "speed_km_per_s": 2.7, "lifetime_ps": 19, "percent_of_heat": 1.6}, {"branch": 1, "at": "q = (1/5, 0, −1/7)", "equivalent_wavevectors": 2, "frequency_cm-1": 6, "speed_km_per_s": 1.1, "lifetime_ps": 110, "percent_of_heat": 1.5}, {"branch": 3, "at": "q = (1/5, 1/9, 0)", "equivalent_wavevectors": 4, "frequency_cm-1": 17, "speed_km_per_s": 2.4, "lifetime_ps": 13, "percent_of_heat": 1.5}, {"branch": 2, "at": "q = (1/5, 0, 0)", "equivalent_wavevectors": 2, "frequency_cm-1": 7, "speed_km_per_s": 1.4, "lifetime_ps": 65, "percent_of_heat": 1.5}], "heat_capacity_weighted_anharmonic_linewidth_percent_of_frequency": 3.7, "cubic_forces_at_classical_thermal_displacements_percent_of_harmonic": 23, "four_phonon_percent_of_heat_carrying_phonons_scattering": 11, "tunnelling_percent_of_conductivity": 18}, "structure": {"cell": {"a": 15.293, "b": 7.615, "c": 10.082, "beta": 121.8}, "sites": [["Cs", "4i", 0.0897, 0, 0.3555], ["Cs", "4i", 0.3407, 0, 0.2157], ["Ge", "4i", 0.3415, 0, 0.7966], ["Se", "4i", 0.182, 0, 0.7689], ["Se", "4i", 0.3736, 0, 0.5995], ["Se", "8j", 0.0863, 0.2489, 0.0319]], "relaxed_in": "r²SCAN+rVV10", "starting_structure": "a calculated one from the Materials Project"}, "ground_state": {"method": "r²SCAN+rVV10", "program": "dft", "energy_above_hull_meV_per_atom": 0, "magnetic_order": "none"}, "notes_on_the_results": {"notes": ["The direction of the lowest principal value lies 6° from c.", "The conductivity would be 12% higher without four-phonon scattering, and unchanged in the relaxation-time approximation.", "Our own correction for the longest sound waves, which phono3py's mesh samples poorly, gives 9% of the conductivity.", "The grains' walls are taken to scatter every phonon. The conductivity in grains includes 0.09 W/(m K) of tunnelling, which was calculated again with the walls' scattering added to the modes' widths. The values by axis within one grain include tunnelling.", "Tunnelling isn't calculated again for the mean values without four-phonon scattering and with one isotope of each element, but is held at 0.09 W/(m K).", "By the fitted force constants, the lowest optical mode at Γ is 27 cm⁻¹, moving the atoms mostly along b, with 61% of its kinetic energy on Se (30% on Se3 and 20% on Se2), 23% on Cs (21% on Cs1) and 16% on Ge; and the lowest mode of the waves that double the cell, at q = (0, 0, 1/2), is 15 cm⁻¹, moving the atoms mostly along b, with 50% of its kinetic energy on Se (27% on Se3 and 13% on Se1), 38% on Cs (23% on Cs2 and 15% on Cs1) and 12% on Ge. Under 40 cm⁻¹ the fit can be off by tens of cm⁻¹, and can hide a weak instability. A mode can be low because its atoms are heavy, so these shares needn't show which atom is held most loosely.", "A separate calculation of its harmonic spectrum, by frozen waves, found no imaginary mode at its own wavevectors.", "The remaining notes are on the crystal's structure and ground state.", "Learned potentials relaxed some other structures of this formula and put them higher, and DFT didn't calculate them, so one may still be lower."]}, "run_times": {"this_property": ["Drawing of randomly displaced supercells: 2 s on 4 vCPUs (Intel Xeon).", "r²SCAN+rVV10 single point, 104 runs: from 11 s (42 atoms, 6 k-points) to 50 s (70 atoms, 9 k-points) on 16 vCPUs, summing to 39 min.", "r²SCAN DFPT permittivity and Born charges with their ground state (14 atoms, 36 k-points, further k-points of its own for the field's response): 75 s on 16 vCPUs (AMD EPYC).", "phono3py and FourPhonon, phonon Boltzmann transport with three-phonon scattering and randomly sampled four-phonon processes, after a fit of force constants to given forces (14 atoms, 630 three-phonon q-points): 8.2 min on 16 vCPUs (AMD EPYC).", "Together these used 13 vCPU-hours."]}}